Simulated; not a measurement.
{"formula": "SrTiO3", "space_group": "Pm-3m", "property": "a first look at the phonon spectrum and its stability", "method": {"name": "harmonic phonons in a learned potential, starting from the crystal as relaxed in r²SCAN", "program": "the learned potential PET-OMAD", "settings": {"potential": "PET-OMAD"}, "run_in": "PET-OMAD", "by_quantity": ["highest phonon at Γ without LO–TO splitting: PET-OMAD, harmonic, on a structure that the potential relaxed and DFT didn't"], "in_general": "The potential, and not DFT, relaxes the crystal. Force constants come from moving each atom in a supercell. A potential has no electric fields or spins, so the LO–TO splitting is missing. In PET-MAD, 14 of 217 non-magnetic crystals known at room temperature have imaginary modes, and nine in ten of the stable ones' entropies lie within 8% of measured ones (CRC Handbook; Robie and Hemingway, 1995). The potential gives the forces, and no DFT is run. Our own scripts relax the crystal, and find the force constants and frequencies at the calculated wavevectors. phonopy interpolates, and the scripts sum over its modes."}, "notes": ["Dispersion: every mode's frequency in cm⁻¹ along three lines from Γ, in the reciprocal axes of the conventional cell, up to the wave that doubles the primitive cell. A point with * is interpolated."], "caution": "Some of these results are doubtful; see the notes after them.", "values": {"has_no_imaginary_phonon_by_a_learned_potential": false, "lowest_optical_phonon_at_Γ_(negative_if_imaginary)_by_a_learned_potential_in_cm⁻¹": -60, "highest_phonon_at_Γ_without_the_LO_shift_by_a_learned_potential_in_cm⁻¹": 520, "lowest_phonon_among_the_waves_that_double_the_cell_(negative_if_imaginary)_by_a_learned_potential_in_cm⁻¹": -64, "most_imaginary_phonon_(negative_or_0_if_there_is_none)_by_a_learned_potential_in_cm⁻¹": -64, "top_of_the_phonon_spectrum_by_a_learned_potential_in_cm⁻¹": 825, "mean_phonon_frequency_by_a_learned_potential_in_cm⁻¹": null, "ratio_of_the_lowest_phonon_gap's_upper_edge_to_its_lower_(1_if_there_is_no_gap)_by_a_learned_potential": null, "zero-point_energy_by_a_learned_potential_in_meV_per_atom": null, "vibrational_entropy_at_298_K_by_a_learned_potential_in_J/(K·mol_of_atoms)": null, "harmonic_heat_capacity_at_298_K_by_a_learned_potential_in_J/(K·mol_of_atoms)": null}, "structure": {"cell": {"a": 3.907}, "sites": [["Sr", "1a", 0, 0, 0], ["Ti", "1b", 0.5, 0.5, 0.5], ["O", "3c", 0, 0.5, 0.5]], "relaxed_in": "r²SCAN", "starting_structure": "a measured one from the Crystallography Open Database"}, "notes_on_the_results": {"notes": ["Harmonic phonons in the learned potential PET-OMAD, which learned PBEsol, from moving each atom in a supercell at least 13 Å across. The potential itself relaxed the crystal, to 11.77 Å³ per atom, and every value here is for that structure, which DFT didn't relax. The potential has no electric fields, so a polar insulator's LO–TO splitting is missing, and the top of its spectrum may be too low.", "Stability: there are imaginary modes at 2 of the 6 wavevectors that were calculated. The lowest mode is 64i cm⁻¹ at R. It has 100% of its kinetic energy on O. O moves furthest. So in this potential the crystal would distort at 0 K. A potential can invent such a mode, and only DFT can settle it.", "At Γ the optical modes are at 60i (×3), 155 (×3), 228 (×3) and 520 (×3) cm⁻¹. The whole spectrum's top is 825 cm⁻¹.", "On the zone's boundary, where a wave doubles the cell, the lowest mode at each point is 64i cm⁻¹ at R, 42 cm⁻¹ at M and 98 cm⁻¹ at X.", "The following don't count as values, since they need every mode to be real. With every imaginary mode, which is 0.2% of all, taken as a real one of the same size, the sums over the zone give a mean frequency of 304 cm⁻¹, a zero-point energy of 56.5 meV per atom, and at 298 K an entropy of 23.5 and a heat capacity of 20.3 J/(K·mol of atoms).", "Along (ζ, 0, 0), ζ = 0: 60i (×3), 0 (×3), 155 (×3), 228 (×3), 520 (×3); ζ = 1/8*: 37 (×2), 78, 89 (×2), 157 (×2), 164, 236, 236 (×2), 291, 519 (×2), 561; ζ = 1/4*: 69 (×2), 127, 148 (×2), 163 (×2), 209, 253, 260 (×2), 436, 512 (×2), 671; ζ = 3/8*: 85 (×2), 127 (×2), 152, 172 (×2), 251, 269, 291 (×2), 492, 500 (×2), 734; ζ = 1/2: 98 (×2), 102 (×2), 160, 166 (×2), 269, 275, 305 (×2), 493 (×2), 519, 734.", "Along (ζ, ζ, 0), ζ = 0: as above; ζ = 1/8*: 51, 62, 101, 121, 126, 158, 172, 208, 228, 244, 259, 366, 516, 523, 604; ζ = 1/4: 66, 87, 120, 128, 156, 207, 224, 227, 276, 329, 334, 474, 496, 521, 779; ζ = 3/8*: 67, 99, 104, 108, 112, 245, 252, 268, 303, 399, 424, 470, 489, 509, 811; ζ = 1/2: 42, 100, 105, 107 (×2), 256 (×2), 313 (×2), 447, 455, 463 (×2), 500, 792.", "Along (ζ, ζ, ζ), ζ = 0: as above; ζ = 1/8*: 71 (×2), 111, 144 (×2), 178, 211 (×2), 215, 270 (×2), 403, 521 (×2), 645; ζ = 1/4*: 103 (×2), 105, 165 (×2), 169, 279, 303 (×2), 357 (×2), 473, 512 (×2), 807; ζ = 3/8*: 79, 98 (×2), 119, 122 (×2), 379 (×2), 381, 406 (×2), 444, 488 (×2), 809; ζ = 1/2: 64i (×3), 128 (×3), 419 (×3), 420 (×3), 475 (×2), 825."], "on_the_method": {"caveats": ["Stability: there are imaginary modes at 2 of the 6 wavevectors that were calculated.", "The following don't count as values, since they need every mode to be real. With every imaginary mode, which is 0.2% of all, taken as a real one of the same size, the sums over the zone give a mean frequency of 304 cm⁻¹, a zero-point energy of 56.5 meV per atom, and at 298 K an entropy of 23.5 and a heat capacity of 20.3 J/(K·mol of atoms)."]}}, "run_times": {"this_calculation": ["The learned potential PET-OMAD, relaxation, and finite-displacement phonons in a supercell (160 atoms, 30 displacements): 23 s on 4 vCPUs (AMD EPYC).", "phonopy, phonon spectrum and thermal properties from given force constants (5 atoms): 3 s on 4 vCPUs (AMD EPYC).", "phonopy, phonon dispersion from given force constants (5 atoms): 2 s on 4 vCPUs (AMD EPYC).", "Together these used 1.9 vCPU-minutes."]}}